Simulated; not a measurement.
{"material": "YAg on AlN(000-1)", "family": "contacts to nitride semiconductors", "design": {"semiconductor": "AlN", "face": "(000-1)", "contact": "YAg"}, "name": "YAg on AlN(000-1)", "semiconductor": "AlN", "semiconductor_face": "(000-1)", "contact": "YAg", "contact_structure": "relaxed from COD 1509564", "contact_space_group": "Pm-3m", "spin": "none, so any magnetic order is left out", "terminating_element": null, "segregated_element": null, "method": "Periodic cells of alternating semiconductor and contact, each with two interfaces and its own orientation of the contact, which takes the strain. The learned potential PET-MAD chose each cell's endings and arrangement. Our DFT code then relaxed all but the semiconductor's middle in r²SCAN (PAW, 480 eV). A barrier joins r²SCAN's Fermi level to the bulk's HSE06 band edges through the electrostatic potential in that middle, with spin–orbit coupling in the valence edge. It is the named face's, and the interface energy is the mean of that face's and the opposite one's. The interface energy is against the bulk semiconductor and the strained contact, whose strain energy is the learned potential's, at the chemical potentials given, which are in the middle of any range that is left free, and against the pure element for any added atoms. That with no reservoir has each cell at the potentials that favour it least, of those that the two crystals allow. A relaxation has settled once its forces are under 0.12 eV/Å and the next step promises under 0.03 eV, or once they are under 0.35 eV/Å and two steps have gained under 0.03 eV.", "check_against_measurements": {"summary": "This method failed its comparison with measurements on such contacts. Against published electron barriers of 13 contacts on GaN and AlN, it was 1.16 eV off (root mean square), though studies of n-type and p-type layers differ by more than that among themselves. Within one study, the difference between two contacts was 1.00 eV off, which is worse than the 0.42 eV of predicting none. AlGaN₂, BN, most compounds and interface energies are unchecked. That comparison came before the search was made to favour stoichiometric faces, and a rerun of most of its cases was still worse than predicting none. The calculated gaps of GaN and AlN are 3.15 and 5.61 eV, against a measured 3.43 (Liu et al., MRS Proceedings) and 6.02 (Physical Review B 82, 075208, 2010). So these values are this method's, and aren't known to be a real contact's.", "properties": {}}, "notes": ["on this polar face the barrier is rough, as the potential's slope in the semiconductor's middle is followed in a straight line to the face", "every interface is clean and at 0 K; the search lets the outer 3 to 4 Å of each crystal mix, which for a reactive metal can take up most or all of the contact, as that may be only 11 Å thick", "the search is short and can miss the lowest arrangement, and the barriers have no image lowering or band bending", "the k-mesh is shifted to leave out the zone's centre, so states at a band's very edge aren't sampled; a negative barrier means that the Fermi level lies in the band, and its size is rough", "VASP supplied the band edges' small steps from the k-mesh to the true extrema, and the spin–orbit shift", "in choosing the cells, any more or less N than a stoichiometric face has was priced at whichever end of the semiconductor's range of chemical potentials favours it least", "the search could add or remove outer atoms, so the element that meets the contact needn't be the one that usually ends this face"], "caution": "Some of these results are doubtful; see the notes after them.", "electron_barrier_eV": 2.26, "hole_barrier_eV": 3.35, "hse06_band_gap_eV": 5.61, "interface_energy_J_per_m2": 1.02, "interface_energy_with_no_reservoir_J_per_m2": 1.25, "values_are": "means over the cells", "cells_without_a_result": 0, "barrier_standard_error_eV": 0.36, "barrier_standard_error_is": "from these cells' scatter", "chemical_potentials_against_the_elements_eV": {"Al": -1.63, "N": -1.63, "Y": -0.34, "Ag": -0.34}, "cells": [{"contact_face": "(100)", "contact_strains_percent": [5.0, 1.0], "area_angstrom2": 41.8, "formula": "Ag12Al44N45Y14", "electron_barrier_eV": 1.9, "hole_barrier_eV": 3.7, "interface_energy_J_per_m2": 0.84, "rough_electron_barrier_at_the_opposite_face_eV": 2.66, "k_mesh": [6, 4, 1], "largest_force_eV_per_angstrom": 0.13, "relaxation_settled": true, "thickest_mixed_layer_angstrom": 2.0, "contact_atoms": 26, "contact_atoms_over_3.6_angstrom_from_the_semiconductors": 17, "structure_from_the_learned_potential": {"lattice_angstrom": [[4.659, 2.69, 0.0], [-6.212, 5.38, 0.0], [-3.326, 1.863, 38.01]], "species": ["Ag", "Ag", "Al", "Ag", "Y", "Y", "Al", "Al", "Al", "N", "N", "N", "N", "N", "Al", "Al", "Al", "Al", "Al", "N", "N", "N", "N", "N", "Al", "Al", "Al", "Al", "Al", "N", "N", "N", "N", "N", "Al", "Al", "Al", "Al", "Al", "N", "N", "N", "N", "N", "Al", "Al", "Al", "Al", "Al", "N", "N", "N", "N", "N", "Al", "Al", "Al", "Al", "Al", "N", "N", "N", "N", "N", "Al", "Al", "Al", "Al", "Al", "N", "N", "N", "N", "N", "Al", "Al", "Al", "Al", "Al", "N", "N", "N", "N", "N", "Al", "Al", "Al", "Al", "Al", "N", "N", "N", "N", "N", "Y", "Y", "Y", "Ag", "Ag", "Ag", "Y", "Y", "Y", "Ag", "Ag", "Ag", "Y", "Y", "Y", "Ag", "Ag", "Ag", "Y", "Y", "Y"], "cartesian_positions_angstrom": [[-2.516, 4.302, -13.684], [1.091, 3.457, -13.374], [-0.063, 0.067, -13.04], [-0.344, 5.895, -12.529], [-1.493, 2.579, -10.992], [-3.185, 5.501, -10.934], [-1.551, 8.031, -10.199], [1.535, 2.695, -9.596], [0.002, 5.381, -10.003], [-3.089, 3.577, -9.755], [3.131, 3.51, -9.618], [1.459, 0.908, -9.599], [-0.009, 3.602, -9.622], [-1.536, 6.286, -9.611], [-3.072, 3.602, -7.842], [3.17, 3.628, -7.714], [-4.651, 6.187, -7.704], [-1.583, 6.279, -7.733], [-0.07, 3.616, -7.698], [0.013, 5.409, -7.201], [1.552, 2.686, -7.288], [-3.094, 5.352, -7.153], [-1.574, 2.7, -7.147], [-0.004, -0.013, -7.125], [-3.098, 5.368, -5.253], [-1.566, 2.695, -5.248], [0.01, 5.394, -5.274], [-0.001, -0.007, -5.234], [1.553, 2.689, -5.286], [1.557, 0.904, -4.702], [-3.109, 3.586, -4.672], [-1.548, 6.268, -4.683], [3.096, 3.583, -4.698], [0.005, 3.588, -4.715], [1.553, 0.897, -2.781], [-3.106, 3.586, -2.781], [-1.553, 6.276, -2.781], [3.106, 3.586, -2.781], [0.0, 3.586, -2.781], [-3.106, 5.38, -2.193], [-1.553, 2.69, -2.193], [0.0, 5.38, -2.193], [0.0, 0.0, -2.193], [1.553, 2.69, -2.193], [-3.106, 5.38, -0.294], [-1.553, 2.69, -0.294], [0.0, 5.38, -0.294], [0.0, 0.0, -0.294], [1.553, 2.69, -0.294], [1.553, 0.897, 0.294], [-3.106, 3.586, 0.294], [-1.553, 6.276, 0.294], [3.106, 3.586, 0.294], [0.0, 3.586, 0.294], [1.553, 0.897, 2.193], [-3.106, 3.586, 2.193], [-1.553, 6.276, 2.193], [3.106, 3.586, 2.193], [0.0, 3.586, 2.193], [-3.106, 5.38, 2.781], [-1.553, 2.69, 2.781], [0.0, 5.38, 2.781], [0.0, 0.0, 2.781], [1.553, 2.69, 2.781], [-3.104, 5.384, 4.667], [-1.554, 2.688, 4.669], [-0.002, 5.382, 4.667], [0.005, -0.001, 4.667], [1.554, 2.686, 4.667], [1.556, 0.893, 5.296], [-3.111, 3.592, 5.278], [-1.554, 6.28, 5.297], [3.109, 3.578, 5.278], [0.001, 3.587, 5.278], [-3.119, 3.599, 7.15], [3.11, 3.569, 7.15], [-0.007, 3.583, 7.15], [-4.646, 6.27, 7.178], [-1.551, 6.29, 7.179], [-1.576, 2.677, 7.729], [1.549, 2.686, 7.782], [-0.003, 5.377, 7.785], [0.01, 0.016, 7.825], [-3.086, 5.381, 7.826], [-1.638, 2.64, 9.568], [1.498, 2.701, 9.645], [-0.013, 5.328, 9.65], [0.045, 0.068, 9.712], [-3.023, 5.387, 9.715], [-0.096, 3.531, 10.254], [3.077, 3.583, 10.36], [-3.119, 3.567, 10.368], [-1.492, 6.349, 10.417], [-4.568, 6.291, 10.417], [-4.569, 4.104, 12.148], [2.807, 2.085, 12.149], [-1.026, 3.021, 12.295], [1.267, 4.351, 14.072], [0.371, 0.893, 14.088], [-2.168, 5.29, 14.099], [-0.956, 3.055, 15.861], [2.698, 2.189, 15.751], [-4.544, 3.971, 15.776], [1.364, 4.419, 17.556], [0.373, 0.823, 17.51], [-2.218, 5.315, 17.52], [-0.935, 3.056, 19.406], [2.692, 2.167, 19.259], [-4.569, 3.986, 19.349], [1.373, 4.437, 21.01], [0.357, 0.824, 21.172], [-2.21, 5.28, 21.144], [-0.962, 3.109, 23.041], [2.674, 2.19, 22.696], [-4.529, 3.908, 22.935]]}, "structure_relaxed_in_r2scan": {"lattice_angstrom": [[4.659, 2.69, 0.0], [-6.212, 5.38, 0.0], [-3.4, 1.938, 37.936]], "species": ["Ag", "Ag", "Al", "Ag", "Y", "Y", "Al", "Al", "Al", "N", "N", "N", "N", "N", "Al", "Al", "Al", "Al", "Al", "N", "N", "N", "N", "N", "Al", "Al", "Al", "Al", "Al", "N", "N", "N", "N", "N", "Al", "Al", "Al", "Al", "Al", "N", "N", "N", "N", "N", "Al", "Al", "Al", "Al", "Al", "N", "N", "N", "N", "N", "Al", "Al", "Al", "Al", "Al", "N", "N", "N", "N", "N", "Al", "Al", "Al", "Al", "Al", "N", "N", "N", "N", "N", "Al", "Al", "Al", "Al", "Al", "N", "N", "N", "N", "N", "Al", "Al", "Al", "Al", "Al", "N", "N", "N", "N", "N", "Y", "Y", "Y", "Ag", "Ag", "Ag", "Y", "Y", "Y", "Ag", "Ag", "Ag", "Y", "Y", "Y", "Ag", "Ag", "Ag", "Y", "Y", "Y"], "cartesian_positions_angstrom": [[-2.448, 4.214, -13.676], [1.155, 3.388, -13.269], [-0.062, 0.119, -12.943], [-0.347, 5.915, -12.551], [-1.505, 2.576, -10.99], [-3.175, 5.486, -10.916], [-1.555, 8.039, -10.211], [1.528, 2.703, -9.977], [0.006, 5.381, -10.054], [-3.093, 3.573, -9.747], [3.108, 3.494, -9.632], [1.451, 0.94, -9.617], [0.009, 3.604, -9.642], [-1.517, 6.297, -9.614], [-3.075, 3.6, -7.846], [3.121, 3.603, -7.748], [-4.655, 6.248, -7.739], [-1.573, 6.279, -7.745], [-0.027, 3.582, -7.744], [0.011, 5.389, -7.2], [1.551, 2.688, -7.189], [-3.105, 5.365, -7.16], [-1.562, 2.694, -7.158], [-0.004, 0.001, -7.144], [-3.104, 5.371, -5.269], [-1.561, 2.695, -5.267], [0.009, 5.386, -5.289], [-0.002, -0.002, -5.258], [1.552, 2.69, -5.275], [1.555, 0.897, -4.68], [-3.108, 3.586, -4.67], [-1.549, 6.271, -4.68], [3.103, 3.588, -4.678], [-0.001, 3.591, -4.687], [1.553, 0.897, -2.781], [-3.106, 3.586, -2.781], [-1.553, 6.276, -2.781], [3.106, 3.586, -2.781], [0.0, 3.586, -2.781], [-3.106, 5.38, -2.193], [-1.553, 2.69, -2.193], [0.0, 5.38, -2.193], [0.0, 0.0, -2.193], [1.553, 2.69, -2.193], [-3.106, 5.38, -0.294], [-1.553, 2.69, -0.294], [0.0, 5.38, -0.294], [0.0, 0.0, -0.294], [1.553, 2.69, -0.294], [1.553, 0.897, 0.294], [-3.106, 3.586, 0.294], [-1.553, 6.276, 0.294], [3.106, 3.586, 0.294], [0.0, 3.586, 0.294], [1.553, 0.897, 2.193], [-3.106, 3.586, 2.193], [-1.553, 6.276, 2.193], [3.106, 3.586, 2.193], [0.0, 3.586, 2.193], [-3.106, 5.38, 2.781], [-1.553, 2.69, 2.781], [0.0, 5.38, 2.781], [0.0, 0.0, 2.781], [1.553, 2.69, 2.781], [-3.104, 5.385, 4.678], [-1.556, 2.689, 4.68], [-0.003, 5.382, 4.678], [0.005, -0.001, 4.678], [1.554, 2.686, 4.678], [1.556, 0.894, 5.284], [-3.111, 3.593, 5.265], [-1.554, 6.28, 5.284], [3.11, 3.579, 5.265], [0.0, 3.587, 5.266], [-3.118, 3.598, 7.158], [3.11, 3.57, 7.158], [-0.006, 3.583, 7.161], [-4.644, 6.272, 7.188], [-1.549, 6.291, 7.189], [-1.575, 2.677, 7.705], [1.55, 2.69, 7.755], [-0.001, 5.377, 7.756], [0.011, 0.018, 7.794], [-3.084, 5.38, 7.793], [-1.632, 2.644, 9.566], [1.505, 2.704, 9.644], [-0.009, 5.331, 9.646], [0.041, 0.06, 9.717], [-3.032, 5.386, 9.717], [-0.09, 3.534, 10.21], [3.079, 3.587, 10.314], [-3.117, 3.564, 10.313], [-1.49, 6.338, 10.344], [-4.574, 6.298, 10.344], [-4.593, 4.054, 12.185], [2.756, 2.082, 12.186], [-1.029, 3.008, 12.286], [1.247, 4.332, 14.017], [0.356, 0.862, 14.044], [-2.209, 5.274, 14.056], [-0.99, 3.032, 15.829], [2.674, 2.168, 15.732], [-4.58, 3.95, 15.745], [1.327, 4.398, 17.536], [0.355, 0.822, 17.455], [-2.239, 5.287, 17.465], [-0.958, 3.035, 19.373], [2.686, 2.14, 19.22], [-4.594, 3.983, 19.295], [1.356, 4.411, 20.973], [0.336, 0.842, 21.126], [-2.222, 5.249, 21.138], [-0.984, 3.113, 23.036], [2.69, 2.153, 22.641], [-4.567, 3.916, 22.836]]}}, {"contact_face": "(111)", "contact_strains_percent": [5.0, 5.0], "area_angstrom2": 25.1, "formula": "Ag6Al27N27Y6", "electron_barrier_eV": 2.62, "hole_barrier_eV": 2.99, "interface_energy_J_per_m2": 1.21, "rough_electron_barrier_at_the_opposite_face_eV": 2.99, "k_mesh": [6, 6, 1], "largest_force_eV_per_angstrom": 0.024, "relaxation_settled": true, "thickest_mixed_layer_angstrom": 2.1, "contact_atoms": 12, "contact_atoms_over_3.6_angstrom_from_the_semiconductors": 5, "structure_from_the_learned_potential": {"lattice_angstrom": [[4.659, 2.69, 0.0], [-4.659, 2.69, 0.0], [-0.126, 1.787, 34.64]], "species": ["Y", "Al", "Ag", "Ag", "Y", "Al", "Al", "N", "N", "N", "Al", "Al", "Al", "N", "N", "N", "Al", "Al", "Al", "N", "N", "N", "Al", "Al", "Al", "N", "N", "N", "Al", "Al", "Al", "N", "N", "N", "Al", "Al", "Al", "N", "N", "N", "Al", "Al", "Al", "N", "N", "N", "Al", "Al", "Al", "N", "N", "N", "Al", "Al", "Al", "N", "N", "N", "Y", "Ag", "Y", "Ag", "Y", "Ag", "Y", "Ag"], "cartesian_positions_angstrom": [[-1.518, 2.704, -14.527], [3.084, 2.701, -13.042], [0.772, 1.376, -12.818], [0.808, 4.064, -12.822], [-1.551, 2.689, -10.852], [0.003, 0.002, -10.176], [1.553, 2.691, -10.175], [3.106, 3.494, -9.66], [1.475, 0.944, -9.659], [0.08, 3.633, -9.659], [-1.553, 0.902, -7.751], [-0.004, 3.584, -7.748], [-3.102, 3.584, -7.748], [-1.553, 2.689, -7.184], [1.553, 2.69, -7.174], [0.0, 0.0, -7.174], [-1.552, 2.689, -5.268], [0.0, 0.0, -5.266], [1.554, 2.69, -5.266], [1.554, 0.896, -4.686], [-1.553, 0.897, -4.686], [-0.001, 3.585, -4.686], [1.553, 0.897, -2.781], [-1.553, 0.897, -2.781], [0.0, 3.586, -2.781], [-1.553, 2.69, -2.193], [0.0, 0.0, -2.193], [1.553, 2.69, -2.193], [-1.553, 2.69, -0.294], [0.0, 0.0, -0.294], [1.553, 2.69, -0.294], [1.553, 0.897, 0.294], [-1.553, 0.897, 0.294], [0.0, 3.586, 0.294], [1.553, 0.897, 2.193], [-1.553, 0.897, 2.193], [0.0, 3.586, 2.193], [-1.553, 2.69, 2.781], [0.0, 0.0, 2.781], [1.553, 2.69, 2.781], [-1.55, 2.69, 4.675], [0.0, 0.001, 4.675], [1.554, 2.688, 4.675], [1.554, 0.893, 5.278], [-1.555, 0.897, 5.279], [0.003, 3.588, 5.278], [3.099, 3.59, 7.167], [-3.106, 3.578, 7.166], [0.007, 3.59, 7.166], [4.646, 2.697, 7.774], [1.553, 2.674, 7.773], [-1.539, 2.696, 7.773], [-1.478, 2.731, 9.655], [-0.071, 0.042, 9.655], [1.553, 2.606, 9.655], [-1.62, 0.933, 10.306], [-3.102, 3.51, 10.307], [0.064, 3.626, 10.307], [-3.105, 1.792, 11.832], [-0.006, 1.794, 13.354], [3.102, 1.793, 14.243], [-3.101, 1.795, 15.013], [-0.008, 1.791, 16.237], [3.094, 1.79, 17.163], [-3.128, 1.794, 18.208], [-0.128, 1.802, 19.233]]}, "structure_relaxed_in_r2scan": {"lattice_angstrom": [[4.659, 2.69, 0.0], [-4.659, 2.69, 0.0], [-0.067, 1.782, 34.518]], "species": ["Y", "Al", "Ag", "Ag", "Y", "Al", "Al", "N", "N", "N", "Al", "Al", "Al", "N", "N", "N", "Al", "Al", "Al", "N", "N", "N", "Al", "Al", "Al", "N", "N", "N", "Al", "Al", "Al", "N", "N", "N", "Al", "Al", "Al", "N", "N", "N", "Al", "Al", "Al", "N", "N", "N", "Al", "Al", "Al", "N", "N", "N", "Al", "Al", "Al", "N", "N", "N", "Y", "Ag", "Y", "Ag", "Y", "Ag", "Y", "Ag"], "cartesian_positions_angstrom": [[-1.534, 2.702, -14.453], [3.096, 2.702, -12.964], [0.775, 1.387, -12.829], [0.817, 4.069, -12.842], [-1.549, 2.696, -10.834], [0.002, 0.002, -10.194], [1.551, 2.69, -10.197], [3.106, 3.489, -9.655], [1.47, 0.945, -9.649], [0.086, 3.637, -9.648], [-1.553, 0.898, -7.763], [-0.001, 3.585, -7.759], [-3.104, 3.585, -7.76], [-1.553, 2.689, -7.176], [1.554, 2.69, -7.167], [-0.001, 0.0, -7.167], [-1.553, 2.689, -5.272], [-0.0, 0.0, -5.27], [1.553, 2.69, -5.27], [1.554, 0.896, -4.68], [-1.553, 0.897, -4.679], [-0.001, 3.586, -4.68], [1.553, 0.897, -2.781], [-1.553, 0.897, -2.781], [0.0, 3.586, -2.781], [-1.553, 2.69, -2.193], [0.0, 0.0, -2.193], [1.553, 2.69, -2.193], [-1.553, 2.69, -0.294], [0.0, 0.0, -0.294], [1.553, 2.69, -0.294], [1.553, 0.897, 0.294], [-1.553, 0.897, 0.294], [0.0, 3.586, 0.294], [1.553, 0.897, 2.193], [-1.553, 0.897, 2.193], [0.0, 3.586, 2.193], [-1.553, 2.69, 2.781], [0.0, 0.0, 2.781], [1.553, 2.69, 2.781], [-1.553, 2.69, 4.68], [-0.001, 0.0, 4.68], [1.552, 2.689, 4.68], [1.552, 0.894, 5.271], [-1.555, 0.898, 5.271], [0.001, 3.587, 5.272], [3.098, 3.59, 7.171], [-3.106, 3.578, 7.171], [0.006, 3.591, 7.171], [4.646, 2.698, 7.757], [1.552, 2.675, 7.757], [-1.541, 2.696, 7.757], [-1.485, 2.728, 9.655], [-0.069, 0.041, 9.654], [1.551, 2.61, 9.655], [-1.616, 0.929, 10.281], [-3.105, 3.516, 10.281], [0.058, 3.623, 10.279], [-3.11, 1.794, 11.846], [-0.02, 1.795, 13.389], [3.094, 1.796, 14.191], [-3.123, 1.8, 14.958], [-0.006, 1.797, 16.214], [3.159, 1.789, 17.122], [-3.133, 1.797, 18.224], [-0.119, 1.802, 19.175]]}}], "notes_on_the_results": {"notes": ["in all of its cells the two crystals have mixed, so the interface isn't abrupt: the barrier there is that of the mixed layer found, and not of the contact's own crystal and face, and the interface energy includes the heat of that reaction, as far as this thin cell and short search let it go", "the search could add or remove atoms at the chemical potentials given, as if from a reservoir, and the interface energy includes what that gained; had the two crystals been their only source, with pure elements left over, the same cells would give 1.25 J/m², or less if those elements reacted in turn"]}, "run_times": ["structure search with the learned potential PET-MAD, 2 runs (66 to 115 atoms): 229 to 351 s each on 16 vCPUs (Intel Xeon).", "r²SCAN relaxation in our DFT code, 2 runs (66 to 115 atoms): 78 to 224 s each on 16 vCPUs (AMD EPYC).", "r²SCAN single point in our DFT code (115 atoms): 331 s on 16 vCPUs (Intel Xeon).", "r²SCAN single point in our DFT code (66 atoms): 36 s on 16 vCPUs (AMD EPYC)."]}